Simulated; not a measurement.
{"material": "amorphous Ti₀.₆Si₀.₄O₂ on SiGe", "family": "amorphous insulators on silicon, germanium and other cubic channels", "design": {"channel": "SiGe", "host": "Ti", "guest": "Si", "share": 0.4, "nitrogen": 0}, "what": "one periodic stack of amorphous Ti₀.₆Si₀.₄O₂ and SiGe(001), with two interfaces", "formula": "Ti25Ge44O100Si61", "method": "A stack is periodic, with two abrupt interfaces on SiGe(001), and has no native oxide, interlayer, hydrogen or fixed charge. The insulator has just enough extra anions to take the electrons of the faces' cut bonds. The channel is an unstrained, ordered cell of eight atoms, and not a random alloy. The insulator was melted and quenched between the faces by the learned potential PET-MAD, with every mass set to 25 u, under restraints that keep the channel whole, its back bonds free of anions, the anions apart and the film unpolarised. Then r²SCAN relaxed it for up to about eight steps at one k-point, with the channel's inner planes held, and lined up the two sides by the potentials at their atoms. The insulator's edges are medians over 6 cells of the glass alone, which PET-MAD quenched and r²SCAN relaxed. They are from PBE0 with 1/ε∞ of exact exchange, in one snapshot of PET-MAD's zero-point and 300 K vibrations. The channel's edges are HSE06's at r²SCAN's lattice, with the valence edge raised as spin–orbit coupling raises r²SCAN's. The code is our DFT code, but for the channel's lattice and spin–orbit shift and the glass's ε∞, which are VASP's.", "check_against_measurements": {"summary": "This method failed its check, against internal photoemission from one group on 12 channels and photoemission from seven groups on silicon. Between channels, a change in the insulator's conduction edge over the channel's valence edge was 0.68 eV off (root mean square), where 0.5 was allowed and predicting no change gives 0.70. A change of insulator was 0.69 eV off for electrons, against 0.64, and 0.87 for holes, against 0.92. Without silica, both were about twice as far off as predicting no change. Against internal photoemission, the conduction edges of insulators other than silica lay 0.5 eV too low on silicon, on average, and 0.5 eV too high on germanium. Barriers for holes were 0.7 eV too high on average, and Al₂O₃'s and HfO₂'s on silicon 0.9 to 2.3 eV too high. Nine of the alloy channels weren't compared, SiGe among them. The channel's gap, which the barrier for electrons subtracts, is unchecked, as are the density, the permittivity and the bonds.", "properties": {}}, "caveats": ["The potential feels no long-range field, and it sets where the ions near the interface end up, and so the interface's dipole. Melting eight pairs again in r²SCAN moved their mean barriers by up to 0.7 eV, and the standard errors leave that out.", "A stack has a gap if r²SCAN gives it over 0.3 eV at its one k-point. The others are averaged in, and the mean is unsound if they are the majority.", "By our own rule, a cell is partly crystallised if its cations' strongest Bragg peak is over half a perfect crystal's. Glassy ones have 0.15 to 0.4 of it, and some lie between.", "The hybrid's gaps of these glasses can miss those of real films by about 2 eV either way. Silica's is 9.9 eV against a measured 8.9 (Afanas'ev and Stesmans, 2000)."], "this_stack": {"electron_barrier_ev": 1.443, "hole_barrier_ev": 3.795, "r2scan_gap_at_one_k_point_ev": 0.678}, "mean_of_all_stacks": {"electron_barrier_ev": 1.053, "hole_barrier_ev": 4.185, "percent_with_a_gap": 60.0}, "partly_crystallised": false, "strongest_bragg_peak_of_the_cations": 0.263, "mean_atom_of_the_channel_faces": {"bonds_to_insulator_anions": 2.0, "bonds_to_insulator_cations": 0.062, "bonds_along_the_face": 0.0, "share_with_under_four_bonds": 0.0}, "largest_force_left_ev_angstrom": 0.13, "quench_ps": 13.8, "structure_from_learned_potential": {"lattice_angstrom": [[11.106, 0.0, 0.0], [0.0, 11.106, 0.0], [0.0, 0.0, 33.106]], "sites_fractional": [["Si", 0.0272, 0.0217, 0.4238], ["Ge", 0.2336, 0.2313, 0.4233], ["Si", 0.9683, 0.4679, 0.4233], ["Ge", 0.27, 0.772, 0.4144], ["Si", 0.48, 0.9668, 0.4198], ["Ge", 0.7589, 0.2634, 0.4208], ["Si", 0.5209, 0.5228, 0.4237], ["Ge", 0.7293, 0.728, 0.4195], ["Si", 0.1151, 0.3714, 0.3809], ["Ge", 0.3808, 0.1209, 0.3806], ["Si", 0.1203, 0.8834, 0.3777], ["Ge", 0.3852, 0.6224, 0.3776], ["Si", 0.6171, 0.3786, 0.38], ["Ge", 0.8822, 0.1221, 0.3806], ["Si", 0.6172, 0.8682, 0.3768], ["Ge", 0.8792, 0.6167, 0.3794], ["Si", 0.0017, 0.2478, 0.3364], ["Ge", 0.2482, 0.0042, 0.3359], ["Si", 0.0016, 0.749, 0.3375], ["Ge", 0.2447, 0.4983, 0.3383], ["Si", 0.5015, 0.2493, 0.3376], ["Ge", 0.7473, 0.9998, 0.3378], ["Si", 0.502, 0.7465, 0.3341], ["Ge", 0.745, 0.4994, 0.3363], ["Si", 0.1223, 0.125, 0.2935], ["Ge", 0.3778, 0.375, 0.2935], ["Si", 0.1223, 0.625, 0.2935], ["Ge", 0.3778, 0.875, 0.2935], ["Si", 0.6223, 0.125, 0.2935], ["Ge", 0.8778, 0.375, 0.2935], ["Si", 0.6223, 0.625, 0.2935], ["Ge", 0.8778, 0.875, 0.2935], ["Si", 0.0027, 0.0, 0.2516], ["Ge", 0.2472, 0.25, 0.2516], ["Si", 0.0027, 0.5, 0.2516], ["Ge", 0.2472, 0.75, 0.2516], ["Si", 0.5027, 0.0, 0.2516], ["Ge", 0.7472, 0.25, 0.2516], ["Si", 0.5027, 0.5, 0.2516], ["Ge", 0.7472, 0.75, 0.2516], ["Si", 0.1223, 0.375, 0.2097], ["Ge", 0.3778, 0.125, 0.2097], ["Si", 0.1223, 0.875, 0.2097], ["Ge", 0.3778, 0.625, 0.2097], ["Si", 0.6223, 0.375, 0.2097], ["Ge", 0.8778, 0.125, 0.2097], ["Si", 0.6223, 0.875, 0.2097], ["Ge", 0.8778, 0.625, 0.2097], ["Si", 0.0027, 0.25, 0.1677], ["Ge", 0.2472, 0.0, 0.1677], ["Si", 0.0027, 0.75, 0.1677], ["Ge", 0.2472, 0.5, 0.1677], ["Si", 0.5027, 0.25, 0.1677], ["Ge", 0.7472, 0.0, 0.1677], ["Si", 0.5027, 0.75, 0.1677], ["Ge", 0.7472, 0.5, 0.1677], ["Si", 0.1223, 0.125, 0.1258], ["Ge", 0.3778, 0.375, 0.1258], ["Si", 0.1223, 0.625, 0.1258], ["Ge", 0.3778, 0.875, 0.1258], ["Si", 0.6223, 0.125, 0.1258], ["Ge", 0.8778, 0.375, 0.1258], ["Si", 0.6223, 0.625, 0.1258], ["Ge", 0.8778, 0.875, 0.1258], ["Si", 0.0041, 0.9991, 0.0846], ["Ge", 0.243, 0.2526, 0.0829], ["Si", 0.9952, 0.5065, 0.085], ["Ge", 0.2548, 0.7436, 0.0841], ["Si", 0.4952, 0.0077, 0.0864], ["Ge", 0.7476, 0.2503, 0.0856], ["Si", 0.5014, 0.5031, 0.0833], ["Ge", 0.7456, 0.7502, 0.0829], ["Si", 0.1111, 0.3816, 0.0445], ["Ge", 0.3771, 0.1297, 0.042], ["Si", 0.1228, 0.8675, 0.0456], ["Ge", 0.3924, 0.6325, 0.0381], ["Si", 0.6169, 0.3698, 0.0445], ["Ge", 0.8848, 0.1319, 0.0453], ["Si", 0.6136, 0.8833, 0.0471], ["Ge", 0.8806, 0.6316, 0.0392], ["Si", 0.9839, 0.2681, 0.0013], ["Ge", 0.2618, 0.9786, 0.0054], ["Si", 0.0312, 0.7352, 0.9994], ["Ge", 0.2296, 0.5199, 0.0057], ["Si", 0.5211, 0.231, 0.0008], ["Ge", 0.7297, 0.025, 0.0103], ["Si", 0.4913, 0.7935, 0.998], ["Ge", 0.758, 0.4777, 0.0033], ["O", 0.5743, 0.7799, 0.959], ["O", 0.261, 0.2307, 0.9232], ["O", 0.5217, 0.3143, 0.6761], ["O", 0.1605, 0.023, 0.8761], ["Si", 0.5765, 0.8017, 0.6088], ["O", 0.3174, 0.0237, 0.5692], ["O", 0.6438, 0.8782, 0.8058], ["Si", 0.8536, 0.8966, 0.4893], ["O", 0.7749, 0.1109, 0.7725], ["O", 0.4853, 0.0254, 0.7687], ["O", 0.3384, 0.2504, 0.8331], ["O", 0.9464, 0.2985, 0.7363], ["Si", 0.3696, 0.6564, 0.6404], ["O", 0.9414, 0.3635, 0.8198], ["O", 0.4169, 0.3761, 0.5354], ["Si", 0.3516, 0.4039, 0.4922], ["Si", 0.9898, 0.8155, 0.8052], ["Ti", 0.0421, 0.7787, 0.5589], ["O", 0.7889, 0.9468, 0.9694], ["O", 0.1971, 0.0163, 0.9595], ["O", 0.1662, 0.7479, 0.5291], ["Ti", 0.7879, 0.6153, 0.6963], ["Ti", 0.6416, 0.8503, 0.9115], ["O", 0.4843, 0.1696, 0.6112], ["O", 0.1766, 0.2251, 0.7427], ["O", 0.3746, 0.1519, 0.6882], ["Ti", 0.8484, 0.2521, 0.7792], ["O", 0.6221, 0.6187, 0.4389], ["Ti", 0.4525, 0.1417, 0.8108], ["Ti", 0.4908, 0.6417, 0.7348], ["O", 0.1232, 0.1585, 0.5855], ["Si", 0.2405, 0.5104, 0.7634], ["O", 0.4955, 0.912, 0.6947], ["Ti", 0.2841, 0.9582, 0.8418], ["O", 0.2816, 0.647, 0.7518], ["O", 0.5611, 0.117, 0.5271], ["O", 0.8251, 0.5212, 0.5855], ["O", 0.9796, 0.8063, 0.9612], ["O", 0.3729, 0.8727, 0.9892], ["O", 0.643, 0.6779, 0.5948], ["O", 0.3907, 0.5498, 0.6073], ["Ti", 0.4784, 0.0555, 0.5698], ["Ti", 0.0687, 0.6467, 0.6644], ["O", 0.2285, 0.6722, 0.6489], ["Si", 0.6949, 0.5433, 0.6065], ["Ti", 0.1413, 0.3003, 0.612], ["Si", 0.4973, 0.1779, 0.6607], ["O", 0.262, 0.0546, 0.7968], ["O", 0.8665, 0.3507, 0.984], ["O", 0.8464, 0.5393, 0.7444], ["O", 0.461, 0.7942, 0.7599], ["Si", 0.0067, 0.345, 0.8642], ["O", 0.0149, 0.66, 0.6072], ["Ti", 0.9343, 0.53, 0.7925], ["Ti", 0.2013, 0.7946, 0.7432], ["O", 0.0936, 0.7484, 0.7097], ["Si", 0.6463, 0.0885, 0.4882], ["O", 0.3058, 0.4875, 0.8059], ["O", 0.7573, 0.0015, 0.5011], ["O", 0.8817, 0.8558, 0.776], ["O", 0.1353, 0.4093, 0.8641], ["O", 0.3571, 0.8116, 0.8319], ["O", 0.6973, 0.2107, 0.4676], ["O", 0.2823, 0.4219, 0.7262], ["O", 0.9989, 0.1179, 0.8049], ["Ti", 0.7965, 0.3609, 0.9278], ["Ti", 0.1381, 0.1206, 0.9228], ["O", 0.0947, 0.0288, 0.7195], ["O", 0.2935, 0.9236, 0.7266], ["O", 0.5697, 0.7682, 0.8736], ["O", 0.1, 0.915, 0.5843], ["O", 0.8101, 0.0864, 0.8565], ["Ti", 0.684, 0.525, 0.7764], ["O", 0.414, 0.0337, 0.8549], ["Ti", 0.2953, 0.3904, 0.8499], ["O", 0.7119, 0.2401, 0.9063], ["O", 0.7109, 0.4821, 0.9515], ["O", 0.7841, 0.791, 0.465], ["Ti", 0.4383, 0.3443, 0.7247], ["O", 0.0006, 0.6693, 0.8091], ["Si", 0.188, 0.027, 0.5929], ["O", 0.6616, 0.8572, 0.6446], ["O", 0.2027, 0.6966, 0.4543], ["O", 0.273, 0.4375, 0.9635], ["Ti", 0.7468, 0.947, 0.7706], ["Ti", 0.1237, 0.0909, 0.7697], ["Si", 0.6288, 0.9499, 0.6806], ["O", 0.8666, 0.3725, 0.4383], ["O", 0.4511, 0.4656, 0.4621], ["O", 0.6272, 0.1359, 0.9898], ["O", 0.3765, 0.8768, 0.4369], ["O", 0.6286, 0.0131, 0.9021], ["O", 0.1265, 0.118, 0.4405], ["Ti", 0.5185, 0.774, 0.8201], ["Ti", 0.9699, 0.0478, 0.8588], ["O", 0.2959, 0.2855, 0.4699], ["Ti", 0.4376, 0.4056, 0.5889], ["O", 0.9638, 0.0089, 0.918], ["O", 0.9751, 0.8862, 0.8472], ["O", 0.7259, 0.3589, 0.7782], ["O", 0.0418, 0.4211, 0.5934], ["Si", 0.3461, 0.3434, 0.9356], ["O", 0.2119, 0.0278, 0.642], ["O", 0.4377, 0.6322, 0.684], ["O", 0.6136, 0.0913, 0.6697], ["O", 0.0198, 0.2089, 0.881], ["O", 0.5928, 0.1718, 0.8394], ["O", 0.4623, 0.2939, 0.9618], ["O", 0.5562, 0.6223, 0.8002], ["O", 0.4393, 0.7731, 0.6227], ["O", 0.5587, 0.0187, 0.4567], ["O", 0.7167, 0.5366, 0.6554], ["O", 0.388, 0.4148, 0.8957], ["Si", 0.9685, 0.5412, 0.5801], ["O", 0.6577, 0.6596, 0.7308], ["O", 0.1207, 0.8613, 0.7874], ["O", 0.917, 0.8433, 0.5293], ["O", 0.7885, 0.5561, 0.817], ["O", 0.4624, 0.2543, 0.7659], ["O", 0.8032, 0.8205, 0.9078], ["O", 0.0268, 0.5319, 0.4612], ["O", 0.7194, 0.9265, 0.7174], ["Si", 0.6797, 0.1249, 0.8753], ["O", 0.2455, 0.4964, 0.5045], ["Ti", 0.2064, 0.1088, 0.6881], ["O", 0.0476, 0.2094, 0.9639], ["O", 0.5216, 0.4776, 0.7444], ["Si", 0.4357, 0.9255, 0.7385], ["Si", 0.89, 0.8988, 0.9372], ["O", 0.6003, 0.438, 0.5946], ["O", 0.0619, 0.494, 0.6824], ["O", 0.9023, 0.6985, 0.676], ["O", 0.1248, 0.2542, 0.6679], ["O", 0.0022, 0.5976, 0.5368], ["O", 0.2957, 0.3335, 0.6103], ["O", 0.9594, 0.9567, 0.461], ["Ti", 0.1355, 0.6113, 0.4948], ["O", 0.9149, 0.4132, 0.8965], ["Ti", 0.0882, 0.3553, 0.7171], ["O", 0.0959, 0.4789, 0.7642], ["O", 0.1254, 0.631, 0.9866], ["O", 0.5593, 0.9156, 0.5782]]}, "structure_after_r2scan": {"lattice_angstrom": [[11.106, 0.0, 0.0], [0.0, 11.106, 0.0], [0.0, 0.0, 33.106]], "sites_fractional": [["Si", 0.0271, 0.0211, 0.4204], ["Ge", 0.2329, 0.2318, 0.4209], ["Si", 0.9718, 0.4697, 0.4202], ["Ge", 0.2721, 0.7743, 0.4116], ["Si", 0.4813, 0.9684, 0.4165], ["Ge", 0.7617, 0.2669, 0.4179], ["Si", 0.5218, 0.5217, 0.4207], ["Ge", 0.7287, 0.7291, 0.4173], ["Si", 0.1167, 0.3707, 0.3794], ["Ge", 0.3811, 0.124, 0.3795], ["Si", 0.1216, 0.8822, 0.3762], ["Ge", 0.3846, 0.6229, 0.3763], ["Si", 0.6189, 0.378, 0.3785], ["Ge", 0.8811, 0.1231, 0.3792], ["Si", 0.6182, 0.8675, 0.3751], ["Ge", 0.8801, 0.6203, 0.3786], ["Si", 0.0016, 0.2477, 0.3354], ["Ge", 0.2493, 0.0045, 0.335], ["Si", 0.0018, 0.7497, 0.3363], ["Ge", 0.2451, 0.4976, 0.3371], ["Si", 0.5019, 0.2502, 0.3364], ["Ge", 0.7477, 0.9994, 0.3366], ["Si", 0.5018, 0.7462, 0.333], ["Ge", 0.7464, 0.5005, 0.3356], ["Si", 0.1223, 0.125, 0.2935], ["Ge", 0.3778, 0.375, 0.2935], ["Si", 0.1223, 0.625, 0.2935], ["Ge", 0.3778, 0.875, 0.2935], ["Si", 0.6223, 0.125, 0.2935], ["Ge", 0.8778, 0.375, 0.2935], ["Si", 0.6223, 0.625, 0.2935], ["Ge", 0.8778, 0.875, 0.2935], ["Si", 0.0027, 0.0, 0.2516], ["Ge", 0.2472, 0.25, 0.2516], ["Si", 0.0027, 0.5, 0.2516], ["Ge", 0.2472, 0.75, 0.2516], ["Si", 0.5027, 0.0, 0.2516], ["Ge", 0.7472, 0.25, 0.2516], ["Si", 0.5027, 0.5, 0.2516], ["Ge", 0.7472, 0.75, 0.2516], ["Si", 0.1223, 0.375, 0.2097], ["Ge", 0.3778, 0.125, 0.2097], ["Si", 0.1223, 0.875, 0.2097], ["Ge", 0.3778, 0.625, 0.2097], ["Si", 0.6223, 0.375, 0.2097], ["Ge", 0.8778, 0.125, 0.2097], ["Si", 0.6223, 0.875, 0.2097], ["Ge", 0.8778, 0.625, 0.2097], ["Si", 0.0027, 0.25, 0.1677], ["Ge", 0.2472, 0.0, 0.1677], ["Si", 0.0027, 0.75, 0.1677], ["Ge", 0.2472, 0.5, 0.1677], ["Si", 0.5027, 0.25, 0.1677], ["Ge", 0.7472, 0.0, 0.1677], ["Si", 0.5027, 0.75, 0.1677], ["Ge", 0.7472, 0.5, 0.1677], ["Si", 0.1223, 0.125, 0.1258], ["Ge", 0.3778, 0.375, 0.1258], ["Si", 0.1223, 0.625, 0.1258], ["Ge", 0.3778, 0.875, 0.1258], ["Si", 0.6223, 0.125, 0.1258], ["Ge", 0.8778, 0.375, 0.1258], ["Si", 0.6223, 0.625, 0.1258], ["Ge", 0.8778, 0.875, 0.1258], ["Si", 0.0048, 0.9977, 0.084], ["Ge", 0.2444, 0.2519, 0.0825], ["Si", 0.9968, 0.504, 0.0839], ["Ge", 0.2559, 0.7437, 0.0831], ["Si", 0.4968, 0.0055, 0.0854], ["Ge", 0.7505, 0.2483, 0.0849], ["Si", 0.5021, 0.5023, 0.0825], ["Ge", 0.7468, 0.7492, 0.0824], ["Si", 0.113, 0.3788, 0.0423], ["Ge", 0.3776, 0.1283, 0.0404], ["Si", 0.1246, 0.868, 0.0437], ["Ge", 0.393, 0.6307, 0.036], ["Si", 0.6191, 0.3674, 0.0432], ["Ge", 0.887, 0.1288, 0.043], ["Si", 0.6162, 0.8817, 0.0452], ["Ge", 0.8824, 0.631, 0.0373], ["Si", 0.9875, 0.2635, 0.9986], ["Ge", 0.2654, 0.9755, 0.0028], ["Si", 0.0338, 0.7341, 0.9977], ["Ge", 0.2299, 0.5181, 0.0035], ["Si", 0.5244, 0.2287, 0.9997], ["Ge", 0.7306, 0.0233, 0.0076], ["Si", 0.4943, 0.7932, 0.9958], ["Ge", 0.7614, 0.4748, 0.0021], ["O", 0.5755, 0.7825, 0.9557], ["O", 0.2667, 0.2302, 0.9194], ["O", 0.5352, 0.3193, 0.6716], ["O", 0.1631, 0.0194, 0.8713], ["Si", 0.5738, 0.8005, 0.604], ["O", 0.3195, 0.0362, 0.5631], ["O", 0.6595, 0.8743, 0.8022], ["Si", 0.8552, 0.8969, 0.4865], ["O", 0.7838, 0.1081, 0.7672], ["O", 0.4968, 0.0188, 0.7661], ["O", 0.3467, 0.2455, 0.8313], ["O", 0.9516, 0.2963, 0.7342], ["Si", 0.378, 0.6461, 0.6372], ["O", 0.9544, 0.3627, 0.8173], ["O", 0.4225, 0.369, 0.5323], ["Si", 0.3548, 0.4023, 0.4898], ["Si", 0.9919, 0.8209, 0.7987], ["Ti", 0.0478, 0.7843, 0.5558], ["O", 0.7879, 0.9497, 0.9646], ["O", 0.2046, 0.0131, 0.9555], ["O", 0.1689, 0.7549, 0.5248], ["Ti", 0.804, 0.6024, 0.6926], ["Ti", 0.6462, 0.8504, 0.9085], ["O", 0.4865, 0.19, 0.6051], ["O", 0.1827, 0.2264, 0.7387], ["O", 0.3824, 0.1621, 0.6827], ["Ti", 0.8607, 0.2445, 0.7787], ["O", 0.6227, 0.618, 0.4356], ["Ti", 0.4589, 0.1386, 0.8074], ["Ti", 0.507, 0.6341, 0.731], ["O", 0.1193, 0.1639, 0.5793], ["Si", 0.2574, 0.5024, 0.7608], ["O", 0.4924, 0.9249, 0.6895], ["Ti", 0.2893, 0.9555, 0.8371], ["O", 0.3024, 0.6392, 0.7505], ["O", 0.5618, 0.1191, 0.523], ["O", 0.8288, 0.5301, 0.5794], ["O", 0.9818, 0.8075, 0.9595], ["O", 0.3757, 0.8708, 0.9854], ["O", 0.6425, 0.6791, 0.5889], ["O", 0.4035, 0.5368, 0.6059], ["Ti", 0.4802, 0.0618, 0.5658], ["Ti", 0.0767, 0.6464, 0.6625], ["O", 0.2362, 0.6584, 0.6454], ["Si", 0.699, 0.546, 0.601], ["Ti", 0.1401, 0.3034, 0.6075], ["Si", 0.5045, 0.1862, 0.6549], ["O", 0.2747, 0.0575, 0.7928], ["O", 0.8698, 0.3456, 0.9811], ["O", 0.8615, 0.5275, 0.7423], ["O", 0.4926, 0.7896, 0.7529], ["Si", 0.0157, 0.3451, 0.8625], ["O", 0.0205, 0.6637, 0.6047], ["Ti", 0.948, 0.529, 0.7901], ["Ti", 0.2124, 0.7833, 0.7459], ["O", 0.1116, 0.7403, 0.7089], ["Si", 0.649, 0.0899, 0.4844], ["O", 0.3214, 0.4763, 0.8031], ["O", 0.7594, 0.0031, 0.4974], ["O", 0.8902, 0.8551, 0.7661], ["O", 0.1438, 0.4116, 0.8612], ["O", 0.3634, 0.8122, 0.8204], ["O", 0.6986, 0.2125, 0.4641], ["O", 0.2976, 0.4198, 0.722], ["O", 0.0083, 0.1183, 0.7996], ["Ti", 0.8012, 0.362, 0.926], ["Ti", 0.1452, 0.1194, 0.9202], ["O", 0.115, 0.0292, 0.7139], ["O", 0.3042, 0.9043, 0.7282], ["O", 0.5707, 0.7707, 0.8698], ["O", 0.1078, 0.9208, 0.5807], ["O", 0.82, 0.1044, 0.8505], ["Ti", 0.6992, 0.5188, 0.7742], ["O", 0.421, 0.025, 0.851], ["Ti", 0.3045, 0.3858, 0.8488], ["O", 0.7145, 0.2437, 0.9031], ["O", 0.7181, 0.4838, 0.9494], ["O", 0.785, 0.7903, 0.4629], ["Ti", 0.4511, 0.3414, 0.7212], ["O", 0.0155, 0.6754, 0.8007], ["Si", 0.1904, 0.0371, 0.5878], ["O", 0.6576, 0.856, 0.6399], ["O", 0.2076, 0.6957, 0.4514], ["O", 0.2716, 0.4366, 0.9602], ["Ti", 0.753, 0.9453, 0.7646], ["Ti", 0.1345, 0.0871, 0.7656], ["Si", 0.6273, 0.9532, 0.6746], ["O", 0.8681, 0.3765, 0.435], ["O", 0.4528, 0.4628, 0.459], ["O", 0.6282, 0.1336, 0.9863], ["O", 0.377, 0.8802, 0.4337], ["O", 0.6427, 0.012, 0.8958], ["O", 0.1263, 0.1174, 0.4368], ["Ti", 0.5311, 0.7731, 0.8156], ["Ti", 0.9755, 0.0473, 0.8559], ["O", 0.2953, 0.286, 0.4674], ["Ti", 0.4487, 0.392, 0.5859], ["O", 0.9637, 0.0038, 0.9128], ["O", 0.9634, 0.889, 0.8403], ["O", 0.7383, 0.3549, 0.7781], ["O", 0.0424, 0.4253, 0.5896], ["Si", 0.3503, 0.3429, 0.9342], ["O", 0.2202, 0.0431, 0.6362], ["O", 0.4504, 0.6278, 0.6804], ["O", 0.6167, 0.0926, 0.6602], ["O", 0.0322, 0.2074, 0.8772], ["O", 0.5982, 0.1721, 0.8356], ["O", 0.4637, 0.2925, 0.9609], ["O", 0.5704, 0.6207, 0.7965], ["O", 0.438, 0.7661, 0.6177], ["O", 0.5624, 0.0198, 0.4528], ["O", 0.7255, 0.5399, 0.6497], ["O", 0.3968, 0.412, 0.8942], ["Si", 0.9728, 0.5476, 0.5767], ["O", 0.6753, 0.6472, 0.7265], ["O", 0.1236, 0.8752, 0.7844], ["O", 0.9201, 0.8459, 0.5265], ["O", 0.8048, 0.5581, 0.8143], ["O", 0.4684, 0.2461, 0.7616], ["O", 0.8065, 0.8145, 0.905], ["O", 0.034, 0.5312, 0.4581], ["O", 0.7181, 0.932, 0.7114], ["Si", 0.6886, 0.1301, 0.8713], ["O", 0.2525, 0.4985, 0.5026], ["Ti", 0.2125, 0.1232, 0.6829], ["O", 0.0501, 0.2038, 0.9606], ["O", 0.5377, 0.4698, 0.7419], ["Si", 0.4475, 0.9197, 0.7356], ["Si", 0.8908, 0.8958, 0.9346], ["O", 0.61, 0.4367, 0.5883], ["O", 0.0592, 0.4946, 0.68], ["O", 0.9102, 0.6996, 0.6747], ["O", 0.1238, 0.2614, 0.6642], ["O", 0.0091, 0.6027, 0.5335], ["O", 0.2929, 0.333, 0.6047], ["O", 0.9597, 0.9541, 0.4573], ["Ti", 0.1406, 0.612, 0.492], ["O", 0.9217, 0.4106, 0.8941], ["Ti", 0.0903, 0.3556, 0.7151], ["O", 0.1116, 0.4753, 0.7609], ["O", 0.1281, 0.6312, 0.9833], ["O", 0.5531, 0.9181, 0.5745]]}, "definitions": "The barrier for holes is the channel's valence edge less the insulator's, and that for electrons is the insulator's conduction edge less the channel's. By our own rule, the glass's valence edge passes over one filled level for every 20 anions, which in oxides usually puts it 0.2 to 0.7 eV under the highest, and with nitrogen can put it further. Its conduction edge passes over up to as many empty levels that are spread over fewer than ten atoms.", "run_times": ["r²SCAN and HSE06 on the channel's crystal in our DFT code (8 atoms): 40 s on 16 vCPUs (AMD EPYC).", "melt, quench and vibrations of the glass with PET-MAD, 6 runs (105 atoms): 3,016 to 3,149 s each on 4 vCPUs (AMD EPYC).", "r²SCAN relaxation of the glass in our DFT code, 6 runs (105 atoms): 225 to 812 s each on 16 vCPUs (AMD EPYC, Intel Xeon).", "levels of the glass in our DFT code, once with HSE06 and twice with dielectric-dependent PBE0, 6 runs (105 atoms): 251 to 456 s each on 16 vCPUs (AMD EPYC, Intel Xeon).", "melt and quench of the insulator on the channel with PET-MAD, 10 runs (230 atoms): 856 to 1,502 s each on 16 vCPUs (AMD EPYC).", "r²SCAN relaxation of the stack in our DFT code, 10 runs (230 atoms): 197 to 857 s each on 16 vCPUs (AMD EPYC, Intel Xeon)."]}